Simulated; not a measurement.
{"formula": "HfZrTiPd4As4", "space_group": "Pm", "property": "orbital make-up of the electronic states", "method": {"name": "r²SCAN, with Löwdin's projections of the states", "program": "our DFT code", "known_error": "In our tests on 61 crystals, our DFT code and VASP agreed within 0.05 eV on a centre and 1 point on a share nine times in ten, but another choice of orbitals often changes a share by 10 to 60% of itself, and typically moves a centre by 0.1 eV, or by 0.3 for an early metal's d and 0.7 for a metal's p."}, "notes": ["Our DFT code projects the states on free atoms' orbitals, made orthogonal by Löwdin's method, and our own script averages over energy, so counts and shares are approximate.", "A shell's centre is the mean energy of the middle 80% of its filled states, over all its element's atoms, and its marks are the means around their 10% and 90% points. Its count includes its share of the bonds, so a formally empty shell has one too.", "Energies are from the Fermi level, and states are counted down to −12 eV, or −17 for Hf 5d, Zr 4d, Ti 3d, As 4s and As 4p. A shell may have gaps between its marks, so its centre is a mean and needn't be a level. Weight in a distant band can pull a mark far out, and the centre too.", "Densities of states are of both spins, and are converged to about 5%, except beside narrow peaks and in dips. Those at the Fermi level are averaged over about 0.1 eV, so beside a steep edge they take in its tail.", "The rest of the states lies in shells that aren't named, such as most elements' outer s, or in no orbital, as between the atoms. Most metals' empty p shells aren't projected on, so their neighbours' counts and shares take in part of that weight.", "These states are calculated without spin–orbit coupling, which would split Hf 5d."], "values": {"filled_shells": {"Hf 5d": {"electrons_per_atom": 3.1, "centre_eV": -3.17, "lower_mark_eV": null, "upper_mark_eV": -0.8}, "Zr 4d": {"electrons_per_atom": 3.0, "centre_eV": -3.02, "lower_mark_eV": -7.6, "upper_mark_eV": -0.8}, "Ti 3d": {"electrons_per_atom": 2.9, "centre_eV": -2.19, "lower_mark_eV": -5.8, "upper_mark_eV": -0.6}, "Pd 4d": {"electrons_per_atom": 9.2, "centre_eV": -3.73, "lower_mark_eV": -5.6, "upper_mark_eV": -1.7}, "As 4s": {"electrons_per_atom": 1.6, "centre_eV": -12.07, "lower_mark_eV": -12.9, "upper_mark_eV": -7.2}, "As 4p": {"electrons_per_atom": 3.7, "centre_eV": -4.14, "lower_mark_eV": -6.4, "upper_mark_eV": -1.2}}, "states_at_the_fermi_level_per_eV_per_atom": 0.14, "mean_states_per_eV_per_atom_in_ranges_from_the_fermi_level": {"−1.5 to 0 eV": 0.5, "−0.3 to 0 eV": 0.14, "0 to 0.3 eV": 0.32, "0 to 1.5 eV": 0.62}, "shares_at_the_fermi_level_percent": {"Ti 3d": 29, "Pd 4d": 21, "As 4p": 19, "Hf 5d": 13, "Zr 4d": 12, "As 4s": 1, "the rest": 4}, "states_at_the_fermi_level_per_eV_per_atom_of_its_element": {"Hf 5d": 0.2, "Zr 4d": 0.18, "Ti 3d": 0.44, "Pd 4d": 0.077, "As 4s": 0.005, "As 4p": 0.073}}, "structure": {"cell": {"a": 6.519, "b": 3.891, "c": 7.653, "beta": 90.32}, "sites": [["Hf", "1a", 0, 0, 0], ["Zr", "1b", 0.4277, 0.5, 0.4942], ["Ti", "1a", 0.509, 0, 0.8705], ["Pd", "1a", 0.1088, 0, 0.6234], ["Pd", "1a", 0.5978, 0, 0.2431], ["Pd", "1b", 0.3236, 0.5, 0.1229], ["Pd", "1b", 0.8166, 0.5, 0.743], ["As", "1a", 0.1837, 0, 0.3065], ["As", "1a", 0.7082, 0, 0.5625], ["As", "1b", 0.2289, 0.5, 0.8104], ["As", "1b", 0.7229, 0.5, 0.0604]], "relaxed_in": "r²SCAN", "starting_structure": "a calculated one from the Open Quantum Materials Database"}, "ground_state": {"method": "r²SCAN", "program": "our DFT code", "energy_above_hull_meV_per_atom": 17, "magnetic_order": "none"}, "notes_on_the_results": {"notes": ["Part of Hf 5d lies far down, among the s bands, which pull its lower mark down to −8.5 eV, so that isn't given as a value.", "Within 1.5 eV of the Fermi level the density of states, per eV and atom and averaged over about 0.1 eV, is highest (0.90) at +0.75 eV. Within 1.5 eV of the Fermi level it is lowest (0.12) at −0.05 eV."]}, "run_times": {"this_property": ["Our DFT code, r²SCAN single point with density of states (11 atoms, 270 k-points, 1,530-point k-mesh for the density of states): 69 s on 16 vCPUs (AMD EPYC)."]}}